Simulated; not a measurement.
{"formula": "Sr2MnO3S", "space_group": "P4/nmm", "property": "orbital make-up of the electronic states", "method": {"name": "r²SCAN, with Löwdin's projections of the states", "program": "our DFT code", "known_error": "In our tests on 61 crystals, our DFT code and VASP agreed within 0.05 eV on a centre and 1 point on a share nine times in ten, but another choice of orbitals often changes a share by 10 to 60% of itself, and typically moves a centre by 0.1 eV, or by 0.3 for an early metal's d and 0.7 for a metal's p."}, "notes": ["Our DFT code projects the states on free atoms' orbitals, made orthogonal by Löwdin's method, and our own script averages over energy, so counts and shares are approximate.", "A shell's centre is the mean energy of the middle 80% of its filled states, over all its element's atoms, and its marks are the means around their 10% and 90% points. Its count includes its share of the bonds, so a formally empty shell has one too.", "What a shell has below the lowest energy that is counted, as in the 2s bands of N, O and F, is left out, so its count can be short.", "Energies are from the Fermi level, and states are counted down to −12 eV. A shell may have gaps between its marks, so its centre is a mean and needn't be a level. Weight in a distant band can pull a mark far out, and the centre too.", "Densities of states are of both spins, and are converged to about 5%, except beside narrow peaks and in dips. Those at the Fermi level are averaged over about 0.1 eV, so beside a steep edge they take in its tail.", "The rest of the states lies in shells that aren't named, such as most elements' outer s, or in no orbital, as between the atoms. Most metals' empty p shells aren't projected on, so their neighbours' counts and shares take in part of that weight.", "The empty d shell of Sr is projected on for the shares, and not for the counts.", "The d shell of Sr is wide enough to take in part of the neighbours' states, so its weight at the Fermi level can be too high.", "The remaining notes are on the crystal's structure and ground state.", "Without a U, r²SCAN can turn an insulating oxide or halide with moments into a metal.", "r²SCAN can give a metal moments that are too large, or that the real one lacks, and can choose the wrong order."], "caution": "The crystal's structure or ground state is in some doubt; see the notes after the results.", "values": {"filled_shells": {"Mn 3d": {"electrons_per_atom": 4.9, "centre_eV": -3.62, "lower_mark_eV": -5.3, "upper_mark_eV": -1.2}, "O 2p": {"electrons_per_atom": 5.1, "centre_eV": -2.86, "lower_mark_eV": -5.1, "upper_mark_eV": -1.1}, "S 3p": {"electrons_per_atom": 5.1, "centre_eV": -1.22, "lower_mark_eV": -3.0, "upper_mark_eV": -0.4}}, "states_at_the_fermi_level_per_eV_per_atom": 0.14, "mean_states_per_eV_per_atom_in_ranges_from_the_fermi_level": {"−1.5 to 0 eV": 0.78, "−0.3 to 0 eV": 0.21, "0 to 0.3 eV": 0.09, "0 to 1.5 eV": 0.093}, "shares_at_the_fermi_level_percent": {"S 3p": 54, "Mn 3d": 27, "O 2p": 10, "Sr 4d": 4, "the rest": 5}, "states_at_the_fermi_level_per_eV_per_atom_of_its_element": {"Sr 4d": 0.017, "Mn 3d": 0.26, "O 2p": 0.033, "S 3p": 0.53}}, "structure": {"origin_choice": 2, "cell": {"a": 3.928, "c": 13.573}, "sites": [["Sr", "2c", 0.25, 0.25, 0.0985], ["Sr", "2c", 0.25, 0.25, 0.3613], ["Mn", "2c", 0.25, 0.25, 0.7779], ["O", "2c", 0.25, 0.25, 0.9161], ["O", "4f", 0.75, 0.25, 0.2253], ["S", "2c", 0.25, 0.25, 0.5953]], "relaxed_in": "r²SCAN", "starting_structure": "a calculated one from the Alexandria database"}, "ground_state": {"method": "r²SCAN", "program": "our DFT code", "energy_above_hull_meV_per_atom": 121, "magnetic_order": "antiferromagnetic"}, "notes_on_the_results": {"notes": ["Within 1.5 eV of the Fermi level the density of states, per eV and atom and averaged over about 0.1 eV, is highest (1.33) at −1.45 eV. It stays above half of that from −1.68 to −0.88 eV, which reaches beyond those 1.5 eV. Within 1.5 eV of the Fermi level it is lowest (0.040) at +0.55 eV.", "The remaining notes are on the crystal's structure and ground state.", "In its magnetic order, a distortion strains the crystal by up to 0.8%, which is averaged out in the structure that is given."]}, "run_times": {"this_property": ["Our DFT code, r²SCAN single point with density of states, 2 runs (28 atoms, 135 k-points, 765-point k-mesh for the density of states, spin-polarised): 2.2 to 2.4 min each on 16 vCPUs (AMD EPYC).", "Of these, the runs added for the analysis of the shells (methods run: r²SCAN) used 35 vCPU-minutes.", "Of these, the runs added for the analysis of the Fermi level (methods run: r²SCAN) used 38 vCPU-minutes.", "A calculation may also rest on runs that weren't added for it."]}}